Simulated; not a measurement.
{"formula": "NpI2F", "space_group": "R3m", "property": "relaxed structure and formation energy", "method": {"name": "r²SCAN+rVV10", "program": "dft", "known_error": "On compounds of Pa to Cm in our tests, with or without rVV10, it missed over 50 measured formation enthalpies by 0.07 to 0.08 eV per atom and 147 volumes by 2.2% on average. Its competing phases and elements may have used any of our builds."}, "notes": ["A learned potential took the relaxation's first steps, and DFT finished it. No distortion of lower symmetry was looked for, except any that an order of spins or orbitals brings, so the crystal may be unstable against one.", "The values with spin–orbit coupling rest on a further run, with no atom moved and the spins started along c. All the others leave it out. With Pa to Cm we haven't tested the coupling's effect on the formation energy against measurement, and it can differ much between functionals and between programs.", "In our tests the cohesive energies of Th to Cm missed by up to 1 eV per atom.", "A label such as I1 counts that element's sites, in the structure's order.", "The formation energy is relative to α-Np, solid I₂ and F₂ molecules.", "Our list of phases has no other structure of this formula, so none was compared.", "A partly filled 5f shell has several states in r²SCAN, and a calculation can end in one that is up to 0.1 eV per atom above the lowest, with another gap and another ranking of the magnetic orders.", "The moments on neptunium are the spins alone, without the orbital moment, which opposes the spin and is usually as large or larger. The real moments on neptunium, and their order, may be quite different, or they may vanish.", "Neptunium has no stable isotope, so this crystal is radioactive.", "Its gap is called direct or indirect in the zone of the magnetic cell, which is twice as large as the crystal's primitive cell and folds its bands. r²SCAN puts the filled 5f levels of neptunium too high and the empty ones too low, so the real gap may be much wider than r²SCAN's, as it was by 1.5 to 2 eV in our tests of three dioxides.", "With spin–orbit coupling a gap in r²SCAN+rVV10 is usually too narrow, so it needn't be nearer the real one than the gap without.", "r²SCAN+rVV10 can choose the wrong magnetic order, or give one to a crystal that really has none."], "caution": "Some of these results are doubtful; see the notes after them.", "values": {"formation_energy_eV_per_atom": -2.387, "energy_above_hull_meV_per_atom": 0, "cohesive_energy_eV_per_atom": 4.56, "band_gap_eV": 1.66, "gap_is_direct": true, "least_direct_gap_eV": 1.66, "density_g_per_cm3": 7.01, "volume_Å3_per_atom": 30.19, "magnetic_order": "antiferromagnetic", "kind_of_order_is_decided_in_this_method": false, "net_moment_μB_per_formula_unit": 0.0, "formation_energy_with_spin_orbit_eV_per_atom": -2.314, "band_gap_with_spin_orbit_eV": 1.46, "dimensions_of_bonding": 2, "is_polar": true, "nearest_neighbours_Å": {"Np–F": 2.44, "I–F": 3.27, "Np–I": 3.28}, "neighbours": {"Np": "3 F at 2.44 Å and 6 I at 3.28 Å [NpF₃I₆ tricapped trigonal prism]", "I1": "3 Np at 3.28 Å", "I2": "3 F at 3.27 Å and 3 Np at 3.28 Å", "F": "3 Np at 2.44 Å"}, "lowest_mixture_of_other_formulas": [{"formula": "NpI3", "space_group": "Cmcm", "share_of_atoms": 0.667, "formation_energy_eV_per_atom": -1.425, "structure_is_from": "the Materials Project"}, {"formula": "NpF3", "space_group": "P6_3cm", "share_of_atoms": 0.333, "formation_energy_eV_per_atom": -4.224, "structure_is_by_analogy": true}], "energy_above_that_mixture_meV_per_atom": -29}, "structure": {"cell": {"a": 4.225, "c": 23.441}, "sites": [["Np", "3a", 0, 0, 0], ["I", "3a", 0, 0, 0.2397], ["I", "3a", 0, 0, 0.427], ["F", "3a", 0, 0, 0.6677]], "relaxed_in": "r²SCAN+rVV10", "before_relaxation": {"source": "a calculated one from the Alexandria database", "space_group": "Cm", "cell": {"a": 7.352, "b": 4.232, "c": 8.721, "beta": 105.67}, "sites": [["Np", "2a", 0, 0, 0], ["I", "2a", 0.2483, 0, 0.7377], ["I", "2a", 0.416, 0, 0.2616], ["F", "2a", 0.6648, 0, 0.9976]]}}, "notes_on_the_results": {"notes": ["The hull is built from a list of measured and predicted phases of these elements, in the same method. Most of those were relaxed by a learned potential and then loosely by DFT, which in a few left the potential's cell as it was. Where a further search of such a phase's structure and magnetic order ended lower and lowers the hull, that result counts.", "The lowest orders lie so close that the rougher and the final runs rank them differently, so the kind of order isn't decided.", "The crystal's relaxation began in space group Cm with 4 atoms in the primitive cell, and ended within 0.03 Å of the higher symmetry of space group R3m.", "Through its 6 I and 3 F, Np shares faces with 6 Np.", "The strongest bonds, judged by their lengths, form layers, and the shortest contact between those is I–I at 4.20 Å."]}, "run_times": {"relaxation_and_ground_state": ["The learned potential PET-OMat, first guess at the structure, which DFT may not use (4 atoms): 8 s on 4 vCPUs (AMD EPYC).", "r²SCAN+rVV10 single point, 13 runs (spin-polarised): from 48 s (4 atoms, 72 k-points, light settings) to 4.3 min (8 atoms, 72 k-points, light settings) on 4 vCPUs (Intel Xeon), summing to 24 min.", "r²SCAN+rVV10 single point, 3 runs (spin-polarised, light settings): from 63 s (16 atoms, 24 k-points) to 4.1 min (16 atoms, 16 k-points) on 16 vCPUs (Intel Xeon), summing to 8.5 min.", "r²SCAN+rVV10 relaxation, 2 runs (4 atoms, 72 k-points, spin-polarised): 2.4 min (2 steps) and 10 min (14 steps) on 4 vCPUs (Intel Xeon).", "r²SCAN+rVV10 relaxation, 6 runs (spin-polarised): from 93 s (4 atoms, 324 k-points, 2 steps) to 37 min (16 atoms, 24 k-points, 10 steps) on 16 vCPUs (Intel Xeon), summing to 67 min.", "r²SCAN+rVV10 relaxation, with its SCF unconverged (16 atoms, 24 k-points, spin-polarised): 3.5 min on 16 vCPUs (Intel Xeon).", "r²SCAN+rVV10 single point with band energies, 2 runs (8 atoms, 162 k-points, spin-polarised): 1.8 min (bands at 10 k-points) and 2.0 min (bands at 86 k-points) on 16 vCPUs (Intel Xeon).", "r²SCAN+rVV10 single point with band energies (8 atoms, 24 k-points, bands at 9 k-points, spin-polarised): 2.1 min on 4 vCPUs (Intel Xeon).", "r²SCAN+rVV10+SOC single point with band energies, 2 runs (8 atoms, 24 k-points): 1.8 min (bands at 9 k-points) and 6.0 min (with a search for the band edges over many further k-points) on 16 vCPUs (Intel Xeon).", "Together these used 27 vCPU-hours."]}}